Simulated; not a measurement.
{"material": "amorphous SiO₂/largely crystalline HfO₂ with an oxide layer of 75% V and 25% Ta", "family": "dipole layers between amorphous silica and largely crystalline hafnia", "design": {"dopant": "Ta", "codopant": "V", "share": 75}, "added_cations_1e14_per_cm2": {"Ta": 1.81, "V": 5.44}, "method": "Learned potentials made this structure. NEP89 quenched the two films, and PET-MAD relaxed them, and then, with every mass set to 25 u, melted the middle of the stack at 5000 K, held it at 3200 K for 4.5 ps, cooled it to 1400 K in 9 ps and then to 100 K, and relaxed it. r²SCAN at 500 eV (PAW, Γ point, dipole correction) then relaxed it for up to 12 steps, towards 0.12 eV/Å. Atoms tagged 0 stayed where the potentials put them, and those tagged 2 moved as one body. The undoped stacks' and crystalline oxides' values were calculated beforehand in the DFT code, with the same PAW files. A threshold shift is the vacuum step of a blank, which is the same stack with a layer of HfO₂, less this stack's.", "check_against_measurements": "This method missed its check: for six elements, differences between mean shifts were 0.32 V off, where 0.25 was allowed and predicting no change gives 0.44. That supports a large change's direction, and not its size. The other quantities are unchecked. No measured shift was compared for V.", "limits": "There is no silicon channel, gate metal or fixed charge, and the layer was put at the interface by hand. The potentials have no explicit long-range electrostatics. PET-MAD's energies favour large dipoles more than r²SCAN's do, so it probably exaggerates differences between layers. The slab's free faces can set its gap. The melt's height is fixed by an assumed volume for each oxide, which the added thickness mostly repeats.", "note": "This is one small glass. Its step scatters from glass to glass by 0.6 to 1.2 V, depending on the layer, so only the mean of many is a prediction. A state's shares are as the DFT code divides it among the atoms, and another division would give other shares.", "zero_of_the_shifts": "The blank only adds HfO₂ to HfO₂, which should shift nothing, yet its vacuum step lies 0.26 ± 0.05 V from that of the stack with no layer, for an unknown cause. So the zero of these shifts is unsure by about that much, and those from the blank were mostly more negative than the measured ones.", "threshold_shift_of_all_cells_V": {"mean": -0.383, "standard_error": 0.068, "cells": 124, "mean_from_the_stack_with_no_layer": -0.123}, "r2SCAN": {"vacuum_step_hafnia_less_silica_eV": -2.022, "slab_gap_eV": 2.576, "highest_filled_state_shares": {"O": 0.93, "Si": 0.01, "Hf": 0.01, "V": 0.04, "Ta": 0.01}, "lowest_empty_state_shares": {"O": 0.27, "Si": 0.02, "Hf": 0.0, "V": 0.71, "Ta": 0.0}, "threshold_shift_V": 0.967, "largest_force_left_eV_per_angstrom": 0.098, "dopants": {"Ta": {"effective_coordination_number": 4.46, "oxygen_bond_angstrom": 1.909, "share_of_its_oxygens_on_Si": 0.11, "share_of_its_oxygens_on_Hf": 0.44}, "V": {"effective_coordination_number": 3.77, "oxygen_bond_angstrom": 1.72, "share_of_its_oxygens_on_Si": 0.25, "share_of_its_oxygens_on_Hf": 0.42}}, "Si_O_Si_bridges": 44, "oxygens_on_one_Si": 8, "O_O_bonds": 0}, "structure_from_the_learned_potentials": {"cell_angstrom": [10.5, 10.5, 30.0], "elements": "O Si O O O Si Si Si Si O O Si O O Si O O Si O O O Si O O O O O Si Si Si O O O O O Si O Si O Si O O O Si Si O O O Si Si O O Si O Si O O O O O O Si O O Si O O O O O O Si Hf O O Hf O Hf O Hf O O Hf O Hf O O O O O Hf Hf Hf O O Hf O O O Hf O Hf O Hf O O O O Hf Hf Hf Hf O Hf O O O Hf O O O O O Hf O Hf O O O O Hf O O O O Hf O O O O O Hf O O O O O O O O O V O O O O Ta V O O O O V O V V Ta O O O O V", "tags": "0001011010000111101011011110001101000101110000011001111010000110010101112222112111222211111122212211222211112211122221122121221111122111212222111111111111111111111111111111", "positions_angstrom": [[9.705, 2.914, 5.333], [5.353, 4.503, 6.743], [2.316, 9.972, 5.857], [6.156, 3.688, 10.633], [0.91, 6.389, 7.673], [9.166, 6.199, 11.956], [2.32, 10.025, 12.01], [0.956, 6.766, 6.074], [2.522, 4.578, 11.197], [6.154, 0.969, 7.939], [7.594, 1.298, 5.771], [10.492, 2.656, 8.483], [0.578, 3.699, 7.387], [8.977, 6.662, 10.415], [4.928, 2.662, 10.96], [1.475, 7.276, 10.06], [2.04, 10.274, 10.424], [9.18, 1.547, 6.109], [5.369, 10.094, 10.134], [6.654, 5.392, 6.364], [1.176, 3.914, 11.749], [1.527, 7.144, 11.692], [1.204, 1.643, 8.861], [2.987, 0.64, 17.489], [8.028, 6.972, 12.868], [5.372, 1.485, 11.99], [8.813, 1.863, 16.424], [7.882, 5.614, 7.37], [3.874, 9.891, 6.394], [2.011, 6.292, 8.859], [9.116, 4.59, 11.989], [7.764, 8.876, 10.008], [5.508, 2.968, 6.226], [2.683, 6.02, 11.951], [10.183, 0.298, 5.76], [0.75, 9.684, 6.323], [4.953, 0.424, 5.691], [7.721, 7.298, 9.626], [9.308, 1.839, 7.708], [1.081, 0.82, 14.463], [9.975, 10.374, 10.046], [3.742, 3.595, 11.528], [0.666, 5.363, 5.251], [6.073, 1.426, 6.373], [3.725, 6.947, 6.556], [9.153, 5.271, 6.525], [5.13, 4.514, 8.364], [2.323, 4.871, 9.589], [10.164, 3.477, 11.426], [10.303, 4.247, 6.066], [4.221, 5.457, 6.099], [9.953, 3.353, 9.822], [0.907, 0.092, 9.309], [7.851, 0.75, 11.397], [6.319, 4.775, 9.463], [3.804, 10.355, 7.958], [9.091, 9.27, 12.325], [2.442, 7.147, 5.62], [4.506, 8.368, 6.319], [0.769, 9.697, 7.956], [0.193, 8.203, 5.857], [5.333, 10.359, 11.747], [1.647, 9.942, 15.207], [7.91, 7.113, 8.02], [4.909, 0.551, 8.908], [0.152, 6.639, 12.376], [7.689, 4.542, 8.591], [4.386, 1.923, 9.61], [3.37, 6.848, 8.153], [1.756, 8.564, 12.389], [6.412, 6.343, 9.988], [8.659, 9.957, 10.848], [0.863, 6.373, 24.311], [0.855, 2.371, 22.743], [0.863, 4.896, 22.927], [4.361, 1.119, 24.323], [6.315, 9.27, 12.526], [2.455, 9.915, 19.405], [2.613, 5.222, 24.743], [1.04, 2.205, 20.653], [0.863, 3.416, 19.14], [2.538, 8.784, 21.099], [6.11, 3.782, 23.217], [6.113, 10.471, 24.749], [0.859, 1.116, 24.322], [7.859, 10.15, 22.928], [0.571, 0.596, 19.582], [2.634, 3.605, 21.036], [2.648, 6.247, 20.79], [6.25, 6.144, 16.582], [4.461, 7.301, 16.951], [4.371, 2.415, 20.521], [7.862, 6.372, 24.313], [4.358, 7.62, 22.735], [0.861, 10.151, 22.921], [9.675, 4.663, 19.35], [2.61, 2.413, 24.697], [7.856, 2.372, 22.737], [8.023, 8.36, 19.052], [9.676, 9.672, 19.161], [6.114, 7.662, 24.691], [7.86, 1.121, 24.321], [4.362, 10.147, 22.934], [2.611, 3.78, 23.221], [8.082, 3.124, 18.911], [6.989, 0.033, 17.214], [5.804, 1.146, 19.913], [7.915, 5.83, 18.971], [6.111, 9.034, 23.219], [9.61, 9.037, 23.207], [6.368, 9.792, 19.135], [2.512, 4.874, 19.171], [4.352, 9.177, 19.314], [4.362, 6.367, 24.318], [2.605, 7.665, 24.688], [9.604, 2.416, 24.699], [7.857, 7.622, 22.728], [0.815, 7.259, 20.668], [5.894, 4.807, 14.03], [9.612, 5.227, 24.741], [4.36, 4.896, 22.928], [9.554, 6.051, 20.907], [9.612, 7.667, 24.678], [4.361, 7.411, 20.564], [4.358, 2.368, 22.738], [2.61, 9.033, 23.213], [3.948, 6.341, 18.65], [4.058, 5.899, 15.597], [2.215, 4.376, 17.109], [6.264, 8.836, 21.019], [7.761, 7.158, 20.721], [9.612, 10.472, 24.739], [6.111, 5.221, 24.741], [9.644, 8.687, 21.079], [0.768, 5.913, 19.067], [7.63, 2.16, 20.603], [2.606, 10.47, 24.742], [5.972, 6.315, 20.771], [7.861, 4.899, 22.926], [0.863, 7.621, 22.724], [6.108, 2.413, 24.692], [9.609, 3.784, 23.222], [6.087, 3.412, 21.102], [7.806, 2.734, 13.432], [0.894, 8.59, 19.157], [1.77, 1.998, 15.397], [2.61, 8.47, 17.372], [8.029, 8.639, 15.003], [8.188, 0.375, 19.884], [3.89, 9.918, 12.295], [3.734, 3.092, 18.695], [2.927, 9.748, 16.343], [6.064, 8.187, 17.785], [9.569, 3.197, 21.005], [4.368, 3.192, 15.788], [1.705, 0.682, 12.966], [8.352, 0.021, 15.978], [8.538, 1.419, 13.029], [9.985, 2.065, 12.159], [9.966, 0.764, 14.452], [8.819, 7.109, 16.804], [2.844, 1.043, 20.574], [7.775, 8.686, 13.341], [9.438, 4.43, 17.211], [5.405, 4.76, 15.511], [7.511, 6.935, 17.643], [2.922, 2.746, 16.789], [9.653, 9.828, 17.14], [4.347, 9.138, 15.72], [6.799, 3.73, 16.402], [7.614, 0.27, 14.123], [8.228, 3.288, 17.133]]}, "structure_after_r2SCAN": {"cell_angstrom": [10.5, 10.5, 30.0], "elements": "O Si O O O Si Si Si Si O O Si O O Si O O Si O O O Si O O O O O Si Si Si O O O O O Si O Si O Si O O O Si Si O O O Si Si O O Si O Si O O O O O O Si O O Si O O O O O O Si Hf O O Hf O Hf O Hf O O Hf O Hf O O O O O Hf Hf Hf O O Hf O O O Hf O Hf O Hf O O O O Hf Hf Hf Hf O Hf O O O Hf O O O O O Hf O Hf O O O O Hf O O O O Hf O O O O O Hf O O O O O O O O O V O O O O Ta V O O O O V O V V Ta O O O O V", "tags": "0001011010000111101011011110001101000101110000011001111010000110010101112222112111222211111122212211222211112211122221122121221111122111212222111111111111111111111111111111", "positions_angstrom": [[9.705, 2.914, 5.333], [5.353, 4.503, 6.743], [2.316, 9.972, 5.857], [6.143, 3.669, 10.63], [0.91, 6.389, 7.673], [9.143, 6.151, 11.902], [2.283, 9.96, 11.95], [0.956, 6.766, 6.074], [2.482, 4.523, 11.183], [6.154, 0.969, 7.939], [7.594, 1.298, 5.771], [10.492, 2.656, 8.483], [0.578, 3.699, 7.387], [8.984, 6.636, 10.369], [4.917, 2.648, 10.957], [1.459, 7.25, 10.065], [2.05, 10.209, 10.368], [9.18, 1.547, 6.109], [5.326, 10.061, 10.115], [6.654, 5.392, 6.364], [1.141, 3.836, 11.724], [1.5, 7.082, 11.689], [1.204, 1.643, 8.861], [2.824, 0.303, 17.27], [7.942, 6.884, 12.762], [5.371, 1.46, 11.976], [8.633, 1.622, 16.241], [7.882, 5.614, 7.37], [3.874, 9.891, 6.394], [2.011, 6.292, 8.859], [9.082, 4.55, 11.974], [7.741, 8.862, 9.942], [5.508, 2.968, 6.226], [2.633, 5.946, 11.965], [10.183, 0.298, 5.76], [0.75, 9.684, 6.323], [4.953, 0.424, 5.691], [7.71, 7.275, 9.611], [9.308, 1.839, 7.708], [0.886, 0.593, 14.327], [9.975, 10.378, 10.043], [3.708, 3.55, 11.518], [0.666, 5.363, 5.251], [6.073, 1.426, 6.373], [3.725, 6.947, 6.556], [9.153, 5.271, 6.525], [5.13, 4.514, 8.364], [2.304, 4.858, 9.582], [10.119, 3.423, 11.425], [10.303, 4.247, 6.066], [4.221, 5.457, 6.099], [9.916, 3.319, 9.82], [0.905, 0.09, 9.294], [7.797, 0.714, 11.313], [6.317, 4.759, 9.462], [3.804, 10.355, 7.958], [9.004, 9.196, 12.24], [2.442, 7.147, 5.62], [4.506, 8.368, 6.319], [0.769, 9.697, 7.956], [0.193, 8.203, 5.857], [5.276, 10.341, 11.714], [1.441, 9.681, 15.012], [7.91, 7.113, 8.02], [4.909, 0.551, 8.908], [0.106, 6.619, 12.363], [7.689, 4.542, 8.591], [4.375, 1.912, 9.609], [3.37, 6.848, 8.153], [1.786, 8.493, 12.37], [6.411, 6.324, 9.995], [8.632, 9.934, 10.776], [0.633, 5.912, 24.071], [0.624, 1.91, 22.503], [0.633, 4.435, 22.687], [4.131, 0.658, 24.083], [6.22, 9.155, 12.402], [2.224, 9.511, 19.162], [2.382, 4.761, 24.503], [0.823, 1.812, 20.402], [0.652, 3.027, 18.89], [2.296, 8.378, 20.854], [5.88, 3.321, 22.977], [5.883, 10.009, 24.51], [0.629, 0.654, 24.083], [7.629, 9.688, 22.689], [0.353, 0.194, 19.369], [2.409, 3.195, 20.806], [2.432, 5.853, 20.563], [6.031, 5.814, 16.33], [4.235, 6.966, 16.702], [4.152, 2.011, 20.285], [7.631, 5.91, 24.074], [4.127, 7.158, 22.496], [0.631, 9.69, 22.682], [9.463, 4.281, 19.112], [2.38, 1.951, 24.458], [7.626, 1.911, 22.498], [7.805, 7.984, 18.804], [9.451, 9.296, 18.937], [5.883, 7.201, 24.451], [7.63, 0.659, 24.082], [4.132, 9.686, 22.694], [2.381, 3.319, 22.982], [7.841, 2.772, 18.668], [6.792, -0.247, 17.056], [5.584, 0.769, 19.66], [7.698, 5.479, 18.696], [5.88, 8.573, 22.979], [9.38, 8.575, 22.968], [6.146, 9.423, 18.902], [2.306, 4.517, 18.95], [4.131, 8.8, 19.097], [4.131, 5.906, 24.078], [2.374, 7.204, 24.448], [9.373, 1.955, 24.459], [7.626, 7.161, 22.488], [0.586, 6.865, 20.425], [5.657, 4.512, 13.743], [9.382, 4.766, 24.501], [4.13, 4.434, 22.688], [9.319, 5.644, 20.663], [9.381, 7.206, 24.438], [4.15, 7.019, 20.313], [4.127, 1.907, 22.498], [2.379, 8.572, 22.974], [3.726, 6.002, 18.412], [3.838, 5.584, 15.34], [2.056, 4.091, 16.9], [6.037, 8.408, 20.781], [7.53, 6.756, 20.462], [9.382, 10.011, 24.499], [5.881, 4.759, 24.502], [9.416, 8.267, 20.844], [0.553, 5.525, 18.841], [7.412, 1.775, 20.354], [2.376, 10.009, 24.502], [5.745, 5.902, 20.506], [7.63, 4.438, 22.686], [0.633, 7.16, 22.485], [5.878, 1.952, 24.452], [9.379, 3.323, 22.982], [5.86, 3.001, 20.878], [7.711, 2.658, 13.407], [0.653, 8.189, 18.91], [1.527, 1.749, 15.284], [2.398, 8.15, 17.15], [7.868, 8.47, 14.874], [7.964, -0.022, 19.707], [3.84, 9.961, 12.31], [3.55, 2.754, 18.475], [2.73, 9.436, 16.123], [5.848, 7.856, 17.525], [9.346, 2.79, 20.761], [4.156, 2.886, 15.52], [1.552, 0.581, 12.855], [8.16, -0.226, 15.818], [8.425, 1.344, 12.967], [9.898, 2.024, 12.17], [9.782, 0.532, 14.312], [8.581, 6.794, 16.518], [2.629, 0.653, 20.302], [7.664, 8.582, 13.202], [9.204, 4.152, 16.992], [5.187, 4.45, 15.231], [7.288, 6.603, 17.379], [2.755, 2.457, 16.589], [9.479, 9.565, 16.945], [4.137, 8.8, 15.486], [6.56, 3.428, 16.135], [7.437, 0.153, 13.989], [7.982, 3.021, 16.903]]}, "run_times": ["melt and quench of 2 cells with the learned potential PET-MAD, 64 runs (172 atoms): 4,335 to 5,712 s each on 4 vCPUs (AMD EPYC).", "r²SCAN relaxation, 128 runs (172 atoms): 114 to 1,247 s each on 16 vCPUs (AMD EPYC, Intel Xeon).", "HSE06 single point, 4 runs (172 atoms): 740 to 2,369 s each on 16 vCPUs (AMD EPYC, Intel Xeon)."]}